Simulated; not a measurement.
{"formula": "SrNi3As2", "space_group": "C2/m", "property": "Bader charges", "method": {"name": "r²SCAN, with Bader's analysis of the density", "program": "our DFT code", "known_error": "In our tests on over 100 crystals, our DFT code's and VASP's mean charges of an element differed by 0.01 e in the median, and by about 0.3 e at most, in perchlorates, where our DFT code's match a calculation with all the electrons."}, "notes": ["A Bader charge is not an oxidation state: in a salt it's usually smaller, and in an alloy it also counts how the atoms share the space.", "Our own script averages the atoms' charges, and gives any maximum of the density on a bond between two like atoms of a non-metal or metalloid to those atoms.", "Electrons between the atoms, as in an electride, count as an atom's unless the density has a maximum there."], "structure": {"cell": {"a": 15.043, "b": 3.872, "c": 7.452, "beta": 113.59}, "sites": [["Sr", "4i", 0.1463, 0, 0.0605], ["Ni", "4i", 0.0453, 0, 0.3944], ["Ni", "4i", 0.3126, 0, 0.5495], ["Ni", "4i", 0.4119, 0, 0.3544], ["As", "4i", 0.1897, 0, 0.6685], ["As", "4i", 0.4745, 0, 0.7815]], "relaxed_in": "r²SCAN", "starting_structure": "a calculated one from the Alexandria database"}, "values": {"mean_charges_e": {"Sr": 1.38, "Ni": 0.0, "As": -0.69}, "mean_basin_volumes_Å3": {"Sr": 18.5, "Ni": 12.7, "As": 21.5}}, "ground_state": {"method": "r²SCAN", "program": "our DFT code", "energy_above_hull_meV_per_atom": 47, "magnetic_order": "none"}, "run_times": {"this_property": ["Our DFT code, r²SCAN single point with Bader charges (12 atoms, 525 k-points): 24 s on 16 vCPUs (AMD EPYC)."]}}